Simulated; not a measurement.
{"series": "on α-cristobalite SiO₂(101) with 4.9 single silanols per nm²: first AlMe₂(OiPr) monomer binds at O–H and loses Me as CH₄; and in this step the radical R takes a hydrogen from the grafted group's Me", "what_changes": "the radical R", "about": "These values are gathered from the members' own records, and the series may have further members that aren't given here. A pair of members is compared in the methods that have both. The methods disagree on it if two put it in opposite orders, each by more than any stated margin, and it's otherwise too close to tell if one is within that margin. Signs are counted likewise. A percentage is null where the mean size is within the margin. Agreement between methods doesn't show that they're right.", "quantities": [{"quantity": "the reaction energy, in eV", "methods_and_checks": ["Plane-wave PAW DFT on slabs in VASP 6.6.1, with no zero-point terms. A learned potential proposed the structures, r²SCAN+rVV10 converged them, and any other method is a single point on those. This sort of step hasn't been checked against measurements. Where 17 of our saddles' energies from the gas were set against experiments, mostly for small molecules on silicon and metals, r²SCAN+rVV10 was off by 0.38 eV on average (70% of their mean size), and too low in 16. On the same structures the error was 0.30 eV (55%) in rev-vdW-DF2, 0.28 eV (51%) in RPBE. These checks, and any counts of repeated searches, are from calculations in our DFT code, another code. On our DFT code's structures for 81 cases, VASP's barriers and energies differed from that code's by a mean 0.016 eV in r²SCAN+rVV10 (1.4% of their mean size), by 0.009 eV or less in HSE06-D3(BJ) and RPBE (under 1%), and by 0.031 eV in rev-vdW-DF2 (3%). In the 38 quickest of 64 cases that were repeated whole, r²SCAN+rVV10's values differed by a median 0.013 eV (1%). But three of those searches ended with another path or site, and had values up to fourfold, or 1.5 eV, apart. RPBE has no dispersion term, so can put a state that dispersion binds, as it does a large adsorbed molecule, far too high. The methods' agreement is therefore also counted without it."], "members": [{"member": "NH₂", "note": "Its own record lists a doubt. Its radical was aimed by rule, with no wider search. It takes a hydrogen bond from an OH neither at the path's start nor at its top saddle. Its adsorption energy and barrier count from a deeper well that another case found, whereas most aimed steps' count from their own path's start.", "r²SCAN+rVV10": -0.35, "HSE06-D3(BJ)": -0.34, "rev-vdW-DF2": -0.37, "RPBE": -0.35}, {"member": "OH", "note": "Its radical was aimed by rule, with no wider search.", "r²SCAN+rVV10": -0.8, "HSE06-D3(BJ)": -0.76, "rev-vdW-DF2": -0.84, "RPBE": -0.82}], "agreement": {"margin": 0.03, "all methods but RPBE": {"on_each_member's_sign": {"agree": 2, "disagree": 0}, "on_each_pair's_order": {"agree": 1, "disagree": 0}}, "all methods": {"on_each_member's_sign": {"agree": 2, "disagree": 0}, "on_each_pair's_order": {"agree": 1, "disagree": 0}}, "HSE06-D3(BJ) against r²SCAN+rVV10": {"on_each_member's_sign": {"agree": 2, "disagree": 0}, "on_each_pair's_order": {"agree": 1, "disagree": 0}, "mean_difference": 0.025, "mean_absolute_difference_as_percent_of_the_mean_size": 4.3, "mean_absolute_difference_in_changes_between_members_as_percent_of_their_mean_size": 6.7}, "rev-vdW-DF2 against r²SCAN+rVV10": {"on_each_member's_sign": {"agree": 2, "disagree": 0}, "on_each_pair's_order": {"agree": 1, "disagree": 0}, "mean_difference": -0.03, "mean_absolute_difference_as_percent_of_the_mean_size": 5.2, "mean_absolute_difference_in_changes_between_members_as_percent_of_their_mean_size": 4.4}, "RPBE against r²SCAN+rVV10": {"on_each_member's_sign": {"agree": 2, "disagree": 0}, "on_each_pair's_order": {"agree": 1, "disagree": 0}, "mean_difference": -0.01, "mean_absolute_difference_as_percent_of_the_mean_size": 1.7, "mean_absolute_difference_in_changes_between_members_as_percent_of_their_mean_size": 4.4}}}]}